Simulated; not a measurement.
{"formula": "YSc3O6", "space_group": "Ia-3", "property": "Seebeck coefficient against doping and temperature", "of": {"carriers": "holes"}, "method": {"name": "Boltzmann equation at a constant relaxation time, on HSE06's bands with spin–orbit coupling, as our own script fitted them to its levels and r²SCAN's", "program": "The DFT code and BoltzTraP2 26.3.1"}, "notes": ["BoltzTraP2 interpolated the bands from 60 k-points that symmetry leaves distinct, and misses further points near the edges by about 3 meV.", "Each mass is that of one parabolic band with as many holes and the same conductivity or Seebeck coefficient.", "While one sign of carrier conducts, the coefficient depends on how the relaxation time changes with energy, and not on its length. The second set of values has scattering in proportion to the density of states, which in doped crystals missed measurements by more, nearly always falling short, and sometimes had the wrong sign.", "Doping only moves the Fermi level in the static crystal's bands, which is crude at 10²¹ per cm³. Phonon drag and polarons are left out, and whether the crystal can be so doped or so heated isn't calculated.", "The remaining notes are on the crystal's structure and ground state.", "The gap in r²SCAN is typically 20 to 30% too narrow, by our tests."], "caution": "Some of these results are doubtful; see the notes after them.", "structure": {"cell": {"a": 10.032}, "sites": [["Y", "8a", 0, 0, 0], ["Sc", "24d", 0.2804, 0, 0.25], ["O", "48e", 0.1022, 0.1484, 0.6318]], "relaxed_in": "r²SCAN", "starting_structure": "an ordered model of a disordered alloy, made by putting other elements into a structure from the Materials Project or the Crystallography Open Database and relaxing it with the learned potential PET-OMat"}, "values": {"net_doping_per_cm3": [1e+18, 1e+19, 1e+20, 1e+21], "seebeck_coefficient_microvolt_per_K": {"300 K": [730, 531, 332, 137], "600 K": [784, 586, 387, 188], "900 K": [814, 616, 417, 218]}, "seebeck_coefficient_with_scattering_by_density_of_states_microvolt_per_K": {"300 K": [700, 502, 304, 118], "600 K": [763, 565, 366, 170], "900 K": [792, 593, 395, 195]}, "conductivity_over_relaxation_time_1e18_per_ohm_m_s": {"300 K": [0.0087, 0.088, 0.88, 9.1], "600 K": [0.0083, 0.083, 0.83, 8.1], "900 K": [0.0072, 0.072, 0.72, 6.8]}, "fermi_level_below_the_valence_band_top_eV": {"300 K": [-0.16, -0.1, -0.04, 0.04], "600 K": [-0.36, -0.24, -0.12, 0.01], "900 K": [-0.59, -0.41, -0.23, -0.03]}, "conductivity_mass_in_electron_masses": {"300 K": [3.2, 3.2, 3.2, 3.1], "600 K": [3.4, 3.4, 3.4, 3.5], "900 K": [3.9, 3.9, 3.9, 4.1]}, "seebeck_mass_in_electron_masses": {"300 K": [6.2, 6.2, 6.1, 5.4], "600 K": [4.8, 4.7, 4.7, 4.3], "900 K": [4.0, 4.0, 4.0, 3.7]}, "highest_power_factor_over_relaxation_time_1e10_W_per_m_K2_s": {"300 K": 18, "600 K": 29, "900 K": 33}, "doping_at_that_power_factor_per_cm3": {"300 K": 7e+20, "600 K": 1e+21, "900 K": 1e+21}, "seebeck_coefficient_at_that_power_factor_microvolt_per_K": {"300 K": 165, "600 K": 188, "900 K": 218}, "gap_of_these_bands_eV": 5.4}, "ground_state": {"method": "r²SCAN", "program": "dft", "energy_above_hull_meV_per_atom": 33, "magnetic_order": "none"}, "notes_on_the_results": {"notes": ["The bands are r²SCAN's, corrected by a fit to HSE06's own levels at 33 k-points. Near the edges the fit misses a point that is left out of it by about 3 meV, on average.", "The bands have a gap of 5.40 eV, against a gap of 4.17 eV in r²SCAN with spin–orbit coupling.", "Within 0.3 eV of their top, the valence bands have maxima at H (one valley), at Γ (one valley, 0.08 eV lower), at H (one valley, 0.20 eV lower), at H (one valley, shared by 2 bands, 0.23 eV lower) and further off at other points. Valleys with a barrier of under 15 meV between them count as one.", "The highest power factor is sought among the dopings of 10¹⁷ to 10²¹ per cm³ that give the coefficient the carriers' own sign, and leave the Fermi level within 0.5 eV of the gap. At 600 and 900 K it is still rising at one of those limits."], "on_the_method": {"known_error": "In our only tests with gaps over 1 eV in r²SCAN, on three oxides and TiCoSb, whose gaps reach 2.2 eV, it fell short of all 14 measured coefficients, typically by a third."}}, "run_times": {"this_property": ["r²SCAN+SOC single point with band energies, 6 runs (40 atoms, 3×3×3 k-mesh): from 16 s (bands at 3 k-points) to 62 s (bands at 34 k-points) on 16 vCPUs (AMD EPYC), summing to 3.5 min.", "Gaussian-process model of a hybrid's correction to the bands, 3 runs: 1 to 2 s each on 4 vCPUs (AMD EPYC), summing to 4 s.", "HSE06+SOC single point with band energies, 5 runs (40 atoms, 2×2×2 k-mesh, bands at 6 k-points, light settings): 1.8 to 3.0 min each on 32 vCPUs (AMD EPYC), summing to 13 min.", "BoltzTraP2, band interpolation and Boltzmann transport (40 atoms, 30 bands, 60 irreducible k-points): 4 s on 4 vCPUs (AMD EPYC).", "BoltzTraP2, band interpolation and search for valleys (40 atoms, 30 bands, 60 irreducible k-points): 2 s on 4 vCPUs (AMD EPYC).", "Together these used 7.9 vCPU-hours."]}}